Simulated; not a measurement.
{"formula": "LaSc5Zn6", "space_group": "Immm", "property": "electric field gradients and quadrupole couplings", "method": {"name": "r²SCAN", "program": "dft", "known_error": "In our tests on 74 crystals, none a known magnet or with a U, 83 quadrupole couplings lay typically 10% from the measured ones, but small ones can be far off, and in four salts with nearly degenerate d orbitals Fe's Mössbauer splittings were mostly 1.6 to 3 times too large."}, "notes": ["The gradients are for atoms at rest. Vzz is the tensor's principal value of largest size. A coupling is the size of eQVzz/h, for the isotope's tabulated quadrupole moment Q (Stone, IAEA, INDC(NDS)-0833, 2021). A site's number counts its element's sites in the structure's order.", "The gradients are those of the magnetic state, whose order, uneven filling of the orbitals or slight distortion can give a site a gradient or an asymmetry that the structure's symmetry forbids. Where it makes a site's atoms differ, the largest is given. An NQR line leaves out the hyperfine field of that order, which would split it."], "caution": "Some of these results are doubtful; see the notes after them.", "values": {"sites": {"La": {"Vzz_1e21_V_per_m2": -5.1, "asymmetry": 0.11, "isotope": "139La", "quadrupole_coupling_size_MHz": 25.4, "highest_NQR_line_MHz": 5.44}, "Sc1": {"Vzz_1e21_V_per_m2": 1.44, "asymmetry": 0.96, "Vzz_axis": "along b", "isotope": "45Sc", "quadrupole_coupling_size_MHz": 7.64, "highest_NQR_line_MHz": 1.47}, "Sc2": {"Vzz_1e21_V_per_m2": 0.55, "asymmetry": 0.34, "Vzz_axis": "along b", "isotope": "45Sc", "quadrupole_coupling_size_MHz": 2.92, "highest_NQR_line_MHz": 0.619}, "Sc3": {"Vzz_1e21_V_per_m2": 1.16, "asymmetry": 0.32, "Vzz_axis": "along a", "isotope": "45Sc", "quadrupole_coupling_size_MHz": 6.16, "highest_NQR_line_MHz": 1.31}, "Zn1": {"Vzz_1e21_V_per_m2": 1.91, "asymmetry": 0.69, "isotope": "67Zn", "quadrupole_coupling_size_MHz": 5.65, "highest_NQR_line_MHz": 1.57}, "Zn2": {"Vzz_1e21_V_per_m2": 0.67, "asymmetry": 0.59, "isotope": "67Zn", "quadrupole_coupling_size_MHz": 1.98, "highest_NQR_line_MHz": 0.559}}}, "structure": {"cell": {"a": 4.807, "b": 6.848, "c": 14.421}, "sites": [["La", "2a", 0, 0, 0], ["Sc", "2d", 0.5, 0, 0.5], ["Sc", "4i", 0, 0, 0.3295], ["Sc", "4j", 0.5, 0, 0.1608], ["Zn", "4h", 0, 0.2136, 0.5], ["Zn", "8l", 0, 0.2717, 0.1752]], "relaxed_in": "r²SCAN", "starting_structure": "a calculated one from the Alexandria database"}, "ground_state": {"method": "r²SCAN", "program": "dft", "energy_above_hull_meV_per_atom": 52, "magnetic_order": "ferromagnetic", "kind_of_order_is_decided_in_this_method": false}, "notes_on_the_results": {"notes": ["At La, Zn1 and Zn2, a coarser mesh of k-points may change the gradient by up to a quarter, or by 0.04 × 10²¹ V/m² where it is small.", "Where the asymmetry is near 1, Vzz's sign and axis say little.", "The remaining notes are on the crystal's structure and ground state.", "The magnetic order is undecided, since the lowest states are too close to rank with confidence. DFT often gives a metal weak moments that the real one lacks, so this one's may not be real."]}, "run_times": {"this_property": ["r²SCAN single point with electric field gradients, 2 runs (12 atoms, spin-polarised): 44 s (432 k-points) and 78 s (960 k-points) on 16 vCPUs (AMD EPYC)."]}}